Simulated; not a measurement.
{"formula": "Ba2BiSnTe5", "space_group": "Cmc2_1", "property": "plasma frequency and Fermi velocity", "method": {"name": "r²SCAN+rVV10", "program": "The DFT code and BoltzTraP2 26.3.1", "known_error": "In our tests on 28 metals, its plasma frequencies missed the measured ones by 13% in the median and were mostly too high, most of all in the magnets Fe and FeSn, at 1.7 and 2.6 times the measured."}, "notes": ["BoltzTraP2 interpolated the bands from 165 irreducible k-points. The sums over the Fermi surface are at 300 K, without spin–orbit coupling. The plasma frequency is Drude's, unscreened. All electrons are taken to have one mean free path λ, which isn't calculated. Correlations that make electrons heavier are left out."], "structure": {"cell": {"a": 4.86, "b": 20.261, "c": 13.617}, "sites": [["Ba", "4a", 0, 0.1135, 0], ["Ba", "4a", 0, 0.1252, 0.3749], ["Bi", "4a", 0, 0.2157, 0.6626], ["Sn", "4a", 0, 0.4391, 0.2373], ["Te", "4a", 0, 0.0467, 0.6297], ["Te", "4a", 0, 0.2846, 0.0164], ["Te", "4a", 0, 0.3084, 0.3229], ["Te", "4a", 0, 0.3606, 0.6854], ["Te", "4a", 0, 0.4973, 0.9203]], "relaxed_in": "r²SCAN+rVV10", "starting_structure": "a calculated one from the Alexandria database"}, "values": {"plasma_frequency_eV": 1.68, "rms_fermi_velocity_1e5_m_per_s": 4.42, "resistivity_times_mean_free_path_1e-16_ohm_m2": 81.4, "lowest_plasma_frequency_eV": 0.39, "highest_plasma_frequency_eV": 2.49, "resistivity_times_mean_free_path_along_best_axis_1e-16_ohm_m2": 38.9, "resistivity_times_mean_free_path_along_worst_axis_1e-16_ohm_m2": null}, "ground_state": {"method": "r²SCAN+rVV10", "program": "dft", "energy_above_hull_meV_per_atom": 23, "magnetic_order": "none"}, "notes_on_the_results": {"notes": ["The plasma frequency is 2.49 eV along a, 1.45 along c and 0.39 along b, with a root mean square of 1.68. On their own k-mesh, these sums have 0.21 states per eV and atom at the Fermi level.", "The resistivity times λ is 38.9 × 10⁻¹⁶ Ω m² along a, 97.9 along c and 1100 along b, with a harmonic mean of 81.4. A product of over 999 isn't given as a value, since it is only rough, and the k-mesh's noise can make it far too low.", "The remaining notes are on the crystal's structure and ground state.", "Spin–orbit coupling takes the ground state's density of states at the Fermi level from 0.20 to 0.27 per eV per atom."]}, "run_times": {"this_property": ["r²SCAN+rVV10 single point with band energies, 5 runs (18 atoms, 80 k-points): from 41 s (bands at 28 k-points) to 4.3 min (bands at 320 k-points) on 16 vCPUs (Intel Xeon), summing to 12 min.", "BoltzTraP2, band interpolation and Boltzmann transport, 3 runs (18 atoms, 4 bands): from 2 s (28 irreducible k-points) to 2 s (165 irreducible k-points) on 4 vCPUs (AMD EPYC), summing to 6 s.", "Together these used 3.2 vCPU-hours."]}}